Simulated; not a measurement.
{"subject": "A step of wet etching: the Ge–O bond of Ge(OH)₃–OGe(OH)₃, attacked in water by H₃O⁺ (hydrolysis), with 6 further water molecules", "context": "The cluster is a free molecule that stands for one site of GeO₂, with no lattice to hold it. The etchant is met in acid baths. Clusters and etchants are crossed systematically, so this needn't be a workable etch, and one step's rate isn't a film's etch rate.", "cluster_smiles": "[OH][Ge]([OH])([OH])[O:2][Ge:1]([OH])([OH])[OH]", "etchant_smiles": "[OH3+:3]", "numbered_atoms": "1 is the centre, 2 leaves it, and 3 or an atom like it attacks. Protons on N, O, S and halogens are free to move, so the names are of the starting forms.", "total_charge": 1, "method": {"search": "A learned potential (OrbMol-v2), with a correction for the solvent that we fitted to DFT, searched at random for the complexes, intermediates and saddles, with protons passing directly or by way of the other molecules. It kept only paths on which the named etchant breaks the named bond, though a water may bind the centre too, and which leave the cluster's other bonds whole. So an attack by another of the molecules, on another bond or on a capping group may be faster. Most of that search ran on a quicker network that we taught to copy the potential, which then refined the lowest. All structures are closed shells, so no path by way of radicals, or of the solid's own electrons and holes, was searched.", "structures_and_vibrations": "B3LYP-D4 in PySCF, in a C-PCM continuum of water with SMD's radii (but at least 2 Å for metals), then converged the lowest candidates, followed each saddle downhill to both its ends by relaxations in short steps, and gave the vibrations, by differences of its forces. Its basis is def2-SVP on H to F, and def2-TZVP on heavier atoms without the main groups' f functions, with diffuse functions on N, chalcogens and halogens. Every structure, vibration and energy here is from DFT or beyond. ", "energies": "Final energies are single points by PySCF, in the def2-TZVPD basis with density fitting, in SMD's continuum of water at 25 °C, with SMD18's radii for Br and I and at least 2 Å for each metal. Elements past Kr have def2's scalar-relativistic core potentials, and there is no other relativity, no spin–orbit coupling and no counterpoise correction. The second continuum is C-PCM, with 1.2 times the van der Waals radii (1.32 Å for H, and at least 2.4 Å for metals) and no surface tensions. The values in a vacuum are on the same structures. There most ions with two or more negative charges don't bind their last electrons, which only the basis holds in. CCSD(T) is a composite estimate of its basis limit in a vacuum, with ωB97M-V's solvation energy added: Hartree–Fock in quadruple zeta, MP2's correlation extrapolated from triple and quadruple zeta (both by PySCF), and Psi4's DLPNO-CCSD(T) less its local MP2 in triple zeta, with its normal cut-offs, but for a tight one on pairs and looser ones on triples. The bases are jun-cc-pV(n+d)Z for H, B to F and Al to Cl, cc-pwCVnZ for the d block, and aug-cc-pwCVnZ less its highest diffuse shell for the heavier p block, with core potentials from Cu on. The d block's outer cores and the heavier p block's d shells are correlated, and other cores are frozen. On 14 small reactions of ours, the local approximation was 0.014 eV (0.6% of their mean size) from canonical CCSD(T) on average, and at most 0.04 eV (3%), and bound every complex a little too weakly.", "charges_and_bond_orders": "Charges, Wiberg's bond orders (both in intrinsic atomic orbitals) and frontier levels are ωB97M-V's in SMD. Atoms are numbered by their lines in that point's own structure, and angles are in degrees.", "free_energies": "A free energy adds to each method's energy the zero-point and thermal terms of a rigid rotor and harmonic oscillator, with Grimme's free-rotor entropy for soft modes, at 1 mol/L. Each state is the lowest arrangement that was found for it, with no symmetry number or entropy of conformers, so values are for one bond. Changes of conformer and of hydrogen bonds, the moves of protons away from an intermediate's centre or within the reactants' and products' complexes, and a metal's uptake of water are all taken to be fast.", "barriers_and_rates": "The barrier is the largest rise in free energy along the path, from the separate reactants, their complex, or any intermediate that is reached before that rise's top. B3LYP-D4, with estimated thermal terms, judges which minima off the path are so reached. But where such a minimum seemed deep enough to raise the barrier, and its way in lay within about 30 kJ/mol of that top, ωB97M-V at 25 °C settles it for all methods. Every method's barrier is along the path that is lowest by ωB97M-V, which needn't be its own lowest. Rates are Eyring's, with no tunnelling or recrossing. The continuum is that of pure water at 25 °C at every temperature, which is a rough stand-in for a hot or concentrated bath, and its own entropy is counted in the energy. Bringing molecules together costs a gas's entropy here, so a barrier from the separate reactants probably grows too fast with temperature, by roughly 15 kJ/mol in 100 K, and these rates give no reliable activation energy."}, "known_errors": "These calculations missed their check against measurements, in every method. On 31 measured rates of molecules in water, ωB97M-V's barriers are 13 kJ/mol (17%) off on average, which is over a hundredfold in rate. It orders 49 of 53 clearly different pairs of molecules' rates rightly, but its differences are about as far off as the measured ones are large. Against 19 etch rates of Si, Ge and their compounds, each taken as one site's barrier, it's 27 kJ/mol (30%) off, and orders only 16 of 21 clear pairs rightly, so it doesn't predict selectivities. Its 22 activation energies are 30 kJ/mol (51%) too low on average. No molecule tested an oxidation, fluoride's attack on Si, or any bond of Si or Ge but Si–O, and nothing tested HfO₂, ZrO₂, a low-k film or any III–V compound but AlN. H₃O⁺ has to stay beside the bond, and one of its own few waters attacks, so its barrier is probably higher than in a bath. Water's own path also runs in such a bath, so a barrier above water's doesn't mean that this etchant slows the step. In our own tests, three new searches in place of the one, with an earlier and less thorough way of following them up, moved 102 barriers by 4 kJ/mol (6%) on average, 13 of them by over 10, and by at most 26. Converging and vibrating the structures again in a triple-zeta basis on every atom moved 21 smaller cases' barriers by 1.2 kJ/mol (1.4%) on average, and by at most 4. The forces leave out the grid's response. Adding it, on a finer grid, moved 34 structures' free energies by 0.3 kJ/mol on average (0.4% of a typical barrier), and by at most 3.", "separate_reactants": {"about": "The zero of every level is the cluster alone at 1 mol/L, and the etchant together with its waters at 1 mol/L, each in the continuum. The etchant's waters are arranged as in a further search, for forms with fewer hydrogen bonds, whose softer vibrations lower the free energy. ", "cluster": {"centre": "Ge6", "centre's_charge": 1.8, "centre's_neighbours": [{"atoms": "Ge6–O5", "group": "O(Ge), which leaves", "length_ang": 1.78, "bond_order": 0.73, "charge": -0.94, "hydrogen_bonds_accepted": 0}, {"atoms": "Ge6–O7", "group": "OH", "length_ang": 1.769, "bond_order": 0.79, "charge": -0.87, "hydrogen_bonds_accepted": 0, "angle_from_the_leaving_atom": 110}, {"atoms": "Ge6–O8", "group": "OH", "length_ang": 1.774, "bond_order": 0.78, "charge": -0.88, "hydrogen_bonds_accepted": 0, "angle_from_the_leaving_atom": 110}, {"atoms": "Ge6–O9", "group": "OH", "length_ang": 1.768, "bond_order": 0.79, "charge": -0.87, "hydrogen_bonds_accepted": 0, "angle_from_the_leaving_atom": 111}], "highest_filled_eV": -11.494, "lowest_empty_eV": 0.254}, "etchant_with_its_waters": {"molecules": "H₃O⁺ + 6 H₂O", "highest_filled_eV": -11.662, "imaginary_modes_counted_as_real_per_cm": ["61i", "9i"]}}, "mechanism": "associative: the centre takes a new group, and the bond breaks afterwards", "lowest_path_found": [{"point": "the reactants' complex", "molecules": "Ge₂H₆O₇ + H₃O⁺ + 6 H₂O", "free_energy_at_25_C_kJ_per_mol": {"r²SCAN-D4": 9.0}, "energy_without_thermal_terms_by_ωB97M-V_kJ_per_mol": -80.0, "centre": "Ge6", "centre's_charge": 1.79, "centre's_neighbours": [{"atoms": "Ge6–O5", "group": "O(Ge), which leaves", "length_ang": 1.78, "bond_order": 0.72, "charge": -0.92, "hydrogen_bonds_accepted": 1}, {"atoms": "Ge6–O7", "group": "OH", "length_ang": 1.783, "bond_order": 0.75, "charge": -0.83, "hydrogen_bonds_accepted": 1, "angle_from_the_leaving_atom": 102}, {"atoms": "Ge6–O8", "group": "OH", "length_ang": 1.766, "bond_order": 0.81, "charge": -0.85, "hydrogen_bonds_accepted": 0, "angle_from_the_leaving_atom": 113}, {"atoms": "Ge6–O9", "group": "OH", "length_ang": 1.764, "bond_order": 0.8, "charge": -0.85, "hydrogen_bonds_accepted": 1, "angle_from_the_leaving_atom": 112}]}, {"point": "saddle 1", "what": "Between the two ends of its descents, Ge6–O12 forms.", "unstable_mode_per_cm": "71i", "that_mode_mostly_changes": ["Ge6–O12"], "free_energy_at_25_C_kJ_per_mol": {"ωB97M-V": 44.9, "PBE0-D3(BJ)": 42.9, "r²SCAN-D4": 36.4, "LC-ωPBE-D3(BJ)": 54.3, "ωB97M-V in C-PCM": 54.1}, "energy_without_thermal_terms_by_ωB97M-V_kJ_per_mol": -60.9, "centre": "Ge6", "centre's_charge": 1.76, "centre's_neighbours": [{"atoms": "Ge6–O5", "group": "O(Ge), which leaves", "length_ang": 1.772, "bond_order": 0.74, "charge": -0.93, "hydrogen_bonds_accepted": 0}, {"atoms": "Ge6–O7", "group": "OH", "length_ang": 1.823, "bond_order": 0.66, "charge": -0.81, "hydrogen_bonds_accepted": 1, "angle_from_the_leaving_atom": 101}, {"atoms": "Ge6–O8", "group": "OH", "length_ang": 1.778, "bond_order": 0.76, "charge": -0.84, "hydrogen_bonds_accepted": 1, "angle_from_the_leaving_atom": 115}, {"atoms": "Ge6–O9", "group": "OH", "length_ang": 1.772, "bond_order": 0.8, "charge": -0.85, "hydrogen_bonds_accepted": 0, "angle_from_the_leaving_atom": 116}, {"atoms": "Ge6–O12", "group": "OH₂", "length_ang": 2.549, "bond_order": 0.15, "charge": -0.77, "hydrogen_bonds_accepted": 0, "angle_from_the_leaving_atom": 83}]}, {"point": "intermediate 1", "what": "an adduct", "molecules": "Ge₂H₈O₈ + H₃O⁺ + 5 H₂O", "free_energy_at_25_C_kJ_per_mol": {"ωB97M-V": 38.6, "PBE0-D3(BJ)": 32.2, "r²SCAN-D4": 22.6, "LC-ωPBE-D3(BJ)": 43.4, "ωB97M-V in C-PCM": 49.4}, "energy_without_thermal_terms_by_ωB97M-V_kJ_per_mol": -70.5, "centre": "Ge6", "centre's_charge": 1.75, "centre's_neighbours": [{"atoms": "Ge6–O5", "group": "O(Ge), which leaves", "length_ang": 1.781, "bond_order": 0.71, "charge": -0.93, "hydrogen_bonds_accepted": 0}, {"atoms": "Ge6–O7", "group": "OH₂", "length_ang": 2.102, "bond_order": 0.35, "charge": -0.7, "hydrogen_bonds_accepted": 0, "angle_from_the_leaving_atom": 89}, {"atoms": "Ge6–O8", "group": "OH", "length_ang": 1.803, "bond_order": 0.71, "charge": -0.83, "hydrogen_bonds_accepted": 1, "angle_from_the_leaving_atom": 120}, {"atoms": "Ge6–O9", "group": "OH", "length_ang": 1.788, "bond_order": 0.77, "charge": -0.87, "hydrogen_bonds_accepted": 0, "angle_from_the_leaving_atom": 117}, {"atoms": "Ge6–O12", "group": "OH", "length_ang": 1.862, "bond_order": 0.6, "charge": -0.82, "hydrogen_bonds_accepted": 2, "angle_from_the_leaving_atom": 94}]}, {"point": "saddle 2", "what": "Between the two ends of its descents, H30 moves from O13 to O5.", "unstable_mode_per_cm": "574i", "that_mode_mostly_changes": ["O5–H30", "O13–H30"], "free_energy_at_25_C_kJ_per_mol": {"ωB97M-V": 43.5, "PBE0-D3(BJ)": 40.9, "r²SCAN-D4": 28.7, "LC-ωPBE-D3(BJ)": 49.1, "ωB97M-V in C-PCM": 57.8}, "energy_without_thermal_terms_by_ωB97M-V_kJ_per_mol": -50.2, "centre": "Ge6", "centre's_charge": 1.75, "centre's_neighbours": [{"atoms": "Ge6–O5", "group": "O(Ge), which leaves", "length_ang": 1.905, "bond_order": 0.52, "charge": -0.85, "hydrogen_bonds_accepted": 1}, {"atoms": "Ge6–O7", "group": "OH", "length_ang": 1.779, "bond_order": 0.78, "charge": -0.86, "hydrogen_bonds_accepted": 0, "angle_from_the_leaving_atom": 95}, {"atoms": "Ge6–O8", "group": "OH", "length_ang": 1.792, "bond_order": 0.74, "charge": -0.83, "hydrogen_bonds_accepted": 1, "angle_from_the_leaving_atom": 90}, {"atoms": "Ge6–O9", "group": "OH", "length_ang": 1.801, "bond_order": 0.7, "charge": -0.81, "hydrogen_bonds_accepted": 2, "angle_from_the_leaving_atom": 93}, {"atoms": "Ge6–O12", "group": "OH₂", "length_ang": 2.047, "bond_order": 0.39, "charge": -0.69, "hydrogen_bonds_accepted": 0, "angle_from_the_leaving_atom": 179}], "other_changing_bonds": [{"atoms": "O5–H30", "length_ang": 1.213, "bond_order": 0.41}, {"atoms": "O13–H30", "length_ang": 1.206, "bond_order": 0.42}]}, {"point": "intermediate 2", "what": "an adduct", "molecules": "Ge₂H₉O₈⁺ + 6 H₂O", "free_energy_at_25_C_kJ_per_mol": {"ωB97M-V": 41.0, "PBE0-D3(BJ)": 40.0, "r²SCAN-D4": 30.7, "LC-ωPBE-D3(BJ)": 48.1, "ωB97M-V in C-PCM": 52.4}, "energy_without_thermal_terms_by_ωB97M-V_kJ_per_mol": -52.3, "centre": "Ge6", "centre's_charge": 1.75, "centre's_neighbours": [{"atoms": "Ge6–O5", "group": "OH(Ge), which leaves", "length_ang": 1.955, "bond_order": 0.46, "charge": -0.81, "hydrogen_bonds_accepted": 0}, {"atoms": "Ge6–O7", "group": "OH", "length_ang": 1.774, "bond_order": 0.8, "charge": -0.85, "hydrogen_bonds_accepted": 0, "angle_from_the_leaving_atom": 94}, {"atoms": "Ge6–O8", "group": "OH", "length_ang": 1.801, "bond_order": 0.71, "charge": -0.81, "hydrogen_bonds_accepted": 2, "angle_from_the_leaving_atom": 89}, {"atoms": "Ge6–O9", "group": "OH", "length_ang": 1.779, "bond_order": 0.76, "charge": -0.85, "hydrogen_bonds_accepted": 1, "angle_from_the_leaving_atom": 95}, {"atoms": "Ge6–O12", "group": "OH₂", "length_ang": 2.028, "bond_order": 0.39, "charge": -0.69, "hydrogen_bonds_accepted": 0, "angle_from_the_leaving_atom": 174}]}, {"point": "saddle 3", "what": "Between the two ends of its descents, H32 moves from O12 to O14.", "unstable_mode_per_cm": "604i", "that_mode_mostly_changes": ["O12–H32", "O14–H32"], "free_energy_at_25_C_kJ_per_mol": {"ωB97M-V": 46.5, "PBE0-D3(BJ)": 43.9, "r²SCAN-D4": 31.7, "LC-ωPBE-D3(BJ)": 52.2, "ωB97M-V in C-PCM": 57.2}, "energy_without_thermal_terms_by_ωB97M-V_kJ_per_mol": -43.9, "centre": "Ge6", "centre's_charge": 1.75, "centre's_neighbours": [{"atoms": "Ge6–O5", "group": "OH(Ge), which leaves", "length_ang": 2.024, "bond_order": 0.4, "charge": -0.8, "hydrogen_bonds_accepted": 0}, {"atoms": "Ge6–O7", "group": "OH", "length_ang": 1.781, "bond_order": 0.78, "charge": -0.86, "hydrogen_bonds_accepted": 0, "angle_from_the_leaving_atom": 90}, {"atoms": "Ge6–O8", "group": "OH", "length_ang": 1.808, "bond_order": 0.69, "charge": -0.81, "hydrogen_bonds_accepted": 2, "angle_from_the_leaving_atom": 87}, {"atoms": "Ge6–O9", "group": "OH", "length_ang": 1.786, "bond_order": 0.75, "charge": -0.84, "hydrogen_bonds_accepted": 1, "angle_from_the_leaving_atom": 86}, {"atoms": "Ge6–O12", "group": "OH", "length_ang": 1.919, "bond_order": 0.52, "charge": -0.76, "hydrogen_bonds_accepted": 1, "angle_from_the_leaving_atom": 176}], "other_changing_bonds": [{"atoms": "O12–H32", "length_ang": 1.221, "bond_order": 0.41}, {"atoms": "O14–H32", "length_ang": 1.2, "bond_order": 0.43}]}, {"point": "intermediate 3", "what": "an adduct", "molecules": "Ge₂H₈O₈ + H₃O⁺ + 5 H₂O", "free_energy_at_25_C_kJ_per_mol": {"ωB97M-V": 43.0, "PBE0-D3(BJ)": 41.1, "r²SCAN-D4": 30.9, "LC-ωPBE-D3(BJ)": 49.9, "ωB97M-V in C-PCM": 54.6}, "energy_without_thermal_terms_by_ωB97M-V_kJ_per_mol": -61.0, "centre": "Ge6", "centre's_charge": 1.75, "centre's_neighbours": [{"atoms": "Ge6–O5", "group": "OH(Ge), which leaves", "length_ang": 2.147, "bond_order": 0.31, "charge": -0.8, "hydrogen_bonds_accepted": 0}, {"atoms": "Ge6–O7", "group": "OH", "length_ang": 1.787, "bond_order": 0.77, "charge": -0.86, "hydrogen_bonds_accepted": 0, "angle_from_the_leaving_atom": 87}, {"atoms": "Ge6–O8", "group": "OH", "length_ang": 1.82, "bond_order": 0.7, "charge": -0.9, "hydrogen_bonds_accepted": 0, "angle_from_the_leaving_atom": 175}, {"atoms": "Ge6–O9", "group": "OH", "length_ang": 1.813, "bond_order": 0.68, "charge": -0.82, "hydrogen_bonds_accepted": 1, "angle_from_the_leaving_atom": 82}, {"atoms": "Ge6–O12", "group": "OH", "length_ang": 1.809, "bond_order": 0.69, "charge": -0.81, "hydrogen_bonds_accepted": 2, "angle_from_the_leaving_atom": 81}]}, {"point": "saddle 4", "what": "Between the two ends of its descents, Ge6–O5 breaks.", "unstable_mode_per_cm": "57i", "that_mode_mostly_changes": ["O5–Ge6"], "free_energy_at_25_C_kJ_per_mol": {"ωB97M-V": 43.6, "PBE0-D3(BJ)": 44.0, "r²SCAN-D4": 35.6, "LC-ωPBE-D3(BJ)": 51.7, "ωB97M-V in C-PCM": 50.0}, "energy_without_thermal_terms_by_ωB97M-V_kJ_per_mol": -51.5, "centre": "Ge6", "centre's_charge": 1.76, "centre's_neighbours": [{"atoms": "Ge6–O5", "group": "OH(Ge), which leaves", "length_ang": 2.436, "bond_order": 0.17, "charge": -0.82, "hydrogen_bonds_accepted": 0}, {"atoms": "Ge6–O7", "group": "OH", "length_ang": 1.807, "bond_order": 0.71, "charge": -0.86, "hydrogen_bonds_accepted": 1, "angle_from_the_leaving_atom": 178}, {"atoms": "Ge6–O8", "group": "OH", "length_ang": 1.774, "bond_order": 0.79, "charge": -0.85, "hydrogen_bonds_accepted": 0, "angle_from_the_leaving_atom": 81}, {"atoms": "Ge6–O9", "group": "OH", "length_ang": 1.787, "bond_order": 0.73, "charge": -0.82, "hydrogen_bonds_accepted": 1, "angle_from_the_leaving_atom": 79}, {"atoms": "Ge6–O12", "group": "OH", "length_ang": 1.8, "bond_order": 0.71, "charge": -0.81, "hydrogen_bonds_accepted": 2, "angle_from_the_leaving_atom": 78}]}, {"point": "the products' complex", "molecules": "2 GeH₄O₄ + H₃O⁺ + 5 H₂O", "energy_without_thermal_terms_by_ωB97M-V_kJ_per_mol": -73.5, "centre": "Ge6", "centre's_charge": 1.8, "centre's_neighbours": [{"atoms": "Ge6–O5", "group": "OH(Ge), which leaves", "length_ang": 3.769, "bond_order": 0, "charge": -0.85, "hydrogen_bonds_accepted": 1}, {"atoms": "Ge6–O7", "group": "OH", "length_ang": 1.769, "bond_order": 0.8, "charge": -0.86, "hydrogen_bonds_accepted": 0}, {"atoms": "Ge6–O8", "group": "OH", "length_ang": 1.767, "bond_order": 0.78, "charge": -0.85, "hydrogen_bonds_accepted": 1}, {"atoms": "Ge6–O9", "group": "OH", "length_ang": 1.767, "bond_order": 0.78, "charge": -0.85, "hydrogen_bonds_accepted": 1}, {"atoms": "Ge6–O12", "group": "OH", "length_ang": 1.788, "bond_order": 0.74, "charge": -0.83, "hydrogen_bonds_accepted": 1}]}], "barrier": {"range_over_the_methods_kJ_per_mol": 21.4, "that_range_as_percent_of_ωB97M-V's_barrier": 46, "by_ωB97M-V_it_runs": "from the separate reactants to saddle 3", "its_parts_by_ωB97M-V_kJ_per_mol": {"energy_in_a_vacuum": -69.6, "the_continuum": 25.7, "zero_point_energy": 14.8, "thermal_enthalpy": -11.1, "minus_T_times_entropy": 86.8}, "the_same_rise_by_the_structures'_B3LYP-D4_kJ_per_mol": 35.3}, "rates": [{"celsius": 25, "barrier_by_ωB97M-V_kJ_per_mol": 46.5, "log10_of_the_rate_per_second_with_1_mol_per_L_of_etchant": {"ωB97M-V": 4.7, "PBE0-D3(BJ)": 5.1, "r²SCAN-D4": 6.4, "LC-ωPBE-D3(BJ)": 3.3, "ωB97M-V in C-PCM": 2.7}, "log10_of_the_dilute_rate_constant_from_the_separate_reactants_by_ωB97M-V_L_per_mol_s": 4.7}, {"celsius": 80, "barrier_by_ωB97M-V_kJ_per_mol": 61.8, "log10_of_the_rate_per_second_with_1_mol_per_L_of_etchant": {"ωB97M-V": 3.7, "PBE0-D3(BJ)": 4.1, "r²SCAN-D4": 5.1, "LC-ωPBE-D3(BJ)": 2.5, "ωB97M-V in C-PCM": 2.0}}, {"celsius": 160, "barrier_by_ωB97M-V_kJ_per_mol": 84.2, "log10_of_the_rate_per_second_with_1_mol_per_L_of_etchant": {"ωB97M-V": 2.8, "PBE0-D3(BJ)": 3.0, "r²SCAN-D4": 3.8, "LC-ωPBE-D3(BJ)": 1.7, "ωB97M-V in C-PCM": 1.4}}], "another_path": {"mechanism": "associative: the centre takes a new group, and the bond breaks afterwards", "points": ["the reactants' complex", {"point": "saddle 5", "what": "Between the two ends of its descents, Ge6–O12 forms and H37 moves from O12 to O16.", "unstable_mode_per_cm": "607i", "that_mode_mostly_changes": ["O12–H37", "O16–H37"], "free_energy_at_25_C_kJ_per_mol": {"ωB97M-V": 53.4, "PBE0-D3(BJ)": 49.1, "r²SCAN-D4": 34.6, "LC-ωPBE-D3(BJ)": 58.1, "ωB97M-V in C-PCM": 66.6}, "energy_without_thermal_terms_by_ωB97M-V_kJ_per_mol": -43.7, "note": "By ωB97M-V, with the thermal terms, it lies under a neighbouring minimum, and so is no barrier from that side.", "centre": "Ge6", "centre's_charge": 1.72, "centre's_neighbours": [{"atoms": "Ge6–O5", "group": "O(Ge), which leaves", "length_ang": 1.808, "bond_order": 0.66, "charge": -0.93, "hydrogen_bonds_accepted": 1}, {"atoms": "Ge6–O7", "group": "OH", "length_ang": 1.847, "bond_order": 0.65, "charge": -0.9, "hydrogen_bonds_accepted": 0, "angle_from_the_leaving_atom": 91}, {"atoms": "Ge6–O8", "group": "OH", "length_ang": 1.794, "bond_order": 0.76, "charge": -0.87, "hydrogen_bonds_accepted": 0, "angle_from_the_leaving_atom": 119}, {"atoms": "Ge6–O9", "group": "OH", "length_ang": 1.818, "bond_order": 0.69, "charge": -0.84, "hydrogen_bonds_accepted": 1, "angle_from_the_leaving_atom": 120}, {"atoms": "Ge6–O12", "group": "OH", "length_ang": 2.049, "bond_order": 0.39, "charge": -0.72, "hydrogen_bonds_accepted": 2, "angle_from_the_leaving_atom": 82}], "other_changing_bonds": [{"atoms": "O12–H37", "length_ang": 1.235, "bond_order": 0.4}, {"atoms": "O16–H37", "length_ang": 1.188, "bond_order": 0.44}]}, {"point": "intermediate 4", "what": "an adduct", "molecules": "Ge₂H₇O₈⁻ + 2 H₃O⁺ + 4 H₂O", "free_energy_at_25_C_kJ_per_mol": {"ωB97M-V": 71.2, "PBE0-D3(BJ)": 64.3, "r²SCAN-D4": 49.3, "LC-ωPBE-D3(BJ)": 77.9, "ωB97M-V in C-PCM": 88.6}, "energy_without_thermal_terms_by_ωB97M-V_kJ_per_mol": -46.8, "centre": "Ge6", "centre's_charge": 1.73, "centre's_neighbours": [{"atoms": "Ge6–O5", "group": "O(Ge), which leaves", "length_ang": 1.858, "bond_order": 0.59, "charge": -0.95, "hydrogen_bonds_accepted": 0}, {"atoms": "Ge6–O7", "group": "OH", "length_ang": 1.842, "bond_order": 0.65, "charge": -0.81, "hydrogen_bonds_accepted": 1, "angle_from_the_leaving_atom": 91}, {"atoms": "Ge6–O8", "group": "OH", "length_ang": 1.873, "bond_order": 0.63, "charge": -0.93, "hydrogen_bonds_accepted": 0, "angle_from_the_leaving_atom": 175}, {"atoms": "Ge6–O9", "group": "OH", "length_ang": 1.856, "bond_order": 0.61, "charge": -0.79, "hydrogen_bonds_accepted": 2, "angle_from_the_leaving_atom": 90}, {"atoms": "Ge6–O12", "group": "OH", "length_ang": 1.824, "bond_order": 0.68, "charge": -0.84, "hydrogen_bonds_accepted": 1, "angle_from_the_leaving_atom": 86}]}, {"point": "saddle 6", "what": "Between the two ends of its descents, H36 moves from O16 to O5.", "unstable_mode_per_cm": "620i", "that_mode_mostly_changes": ["O16–H36", "O5–H36"], "free_energy_at_25_C_kJ_per_mol": {"ωB97M-V": 51.5, "PBE0-D3(BJ)": 47.0, "r²SCAN-D4": 31.9, "LC-ωPBE-D3(BJ)": 55.8, "ωB97M-V in C-PCM": 62.9}, "energy_without_thermal_terms_by_ωB97M-V_kJ_per_mol": -44.1, "note": "By ωB97M-V, with the thermal terms, it lies under a neighbouring minimum, and so is no barrier from that side.", "centre": "Ge6", "centre's_charge": 1.73, "centre's_neighbours": [{"atoms": "Ge6–O5", "group": "OH(Ge), which leaves", "length_ang": 1.982, "bond_order": 0.43, "charge": -0.84, "hydrogen_bonds_accepted": 0}, {"atoms": "Ge6–O7", "group": "OH", "length_ang": 1.81, "bond_order": 0.7, "charge": -0.84, "hydrogen_bonds_accepted": 1, "angle_from_the_leaving_atom": 84}, {"atoms": "Ge6–O8", "group": "OH", "length_ang": 1.848, "bond_order": 0.66, "charge": -0.91, "hydrogen_bonds_accepted": 0, "angle_from_the_leaving_atom": 178}, {"atoms": "Ge6–O9", "group": "OH", "length_ang": 1.827, "bond_order": 0.66, "charge": -0.81, "hydrogen_bonds_accepted": 2, "angle_from_the_leaving_atom": 86}, {"atoms": "Ge6–O10", "group": "OH", "length_ang": 1.809, "bond_order": 0.7, "charge": -0.84, "hydrogen_bonds_accepted": 1, "angle_from_the_leaving_atom": 86}], "other_changing_bonds": [{"atoms": "O5–H36", "length_ang": 1.2, "bond_order": 0.42}, {"atoms": "O16–H36", "length_ang": 1.221, "bond_order": 0.41}]}, "intermediate 3", "saddle 4", "the products' complex"], "barrier_at_25_C_kJ_per_mol": {"ωB97M-V": 71.2, "PBE0-D3(BJ)": 64.3, "r²SCAN-D4": 49.3, "LC-ωPBE-D3(BJ)": 77.9, "ωB97M-V in C-PCM": 88.6}}, "net_reaction": {"about": "That bond's reaction with the neutral reagent, between separate molecules in the continuum with no explicit water, each at 1 mol/L but for water, which is pure. Against eight measured equilibria, ωB97M-V's net reactions are 28 kJ/mol (109%) too favourable for the four in which HF replaces a borate's OH, and 6 (47%) off on average for the rest.", "smiles": "O + [OH][Ge]([OH])([OH])[O][Ge]([OH])([OH])[OH] >> [OH][Ge]([OH])([OH])[OH] + [OH][Ge]([OH])([OH])[OH]", "free_energy_at_25_C_kJ_per_mol": {"ωB97M-V": -7.4, "PBE0-D3(BJ)": -7.2, "r²SCAN-D4": -7.9, "LC-ωPBE-D3(BJ)": -6.9, "CCSD(T)": -6.5, "ωB97M-V in C-PCM": -3.5}, "energy_without_thermal_terms_by_ωB97M-V_kJ_per_mol": 12.1}, "other_saddles_or_held_points": {"about": "These are the structures' own B3LYP-D4 energies, with no thermal terms, above the reactants' complex. None is on the paths above.", "list": [{"between": ["intermediate 4", "intermediate 1"], "is_a_saddle": true, "energy_kJ_per_mol": 54.1, "changing_bonds_ang": ["O–H 1.24", "O–H 1.18", "O–H 1.04", "O–H 1.50"]}, {"between": ["intermediate 3", "intermediate 1"], "is_a_saddle": true, "energy_kJ_per_mol": 56.6, "changing_bonds_ang": ["O–H 1.27", "O–H 1.40", "O–H 1.16", "O–H 1.08"]}]}, "starts_in_the_search": 9480, "series": ["Ge–OGe(OH)₃, with OH or F on the centre, in which what changes is the number of F groups on the centre", "Ge(OH)₃ bound to a bridge or a halogen, in which what changes is the group that leaves", "M(OH)₃–OM(OH)₃, in which what changes is the element M", "Ge(OH)₃–OGe(OH)₃ with each etchant"], "structures_ang": {"the separate cluster": ["O -1.713 0.677 0.645", "Ge -0.489 -0.357 1.429", "O 0.066 0.239 2.997", "O -1.063 -1.975 1.843", "O 0.837 -0.387 0.258", "Ge 0.955 0.186 -1.424", "O 2.352 1.255 -1.607", "O -0.570 0.955 -1.904", "O 1.410 -1.136 -2.508", "H -2.595 0.633 1.051", "H 0.411 1.146 2.950", "H -1.401 -2.460 1.071", "H 2.268 2.072 -1.087", "H -1.192 0.974 -1.143", "H 0.725 -1.821 -2.571"], "the reactants' complex": ["O -3.398 -0.485 -0.525", "Ge -1.846 -0.751 0.247", "O -2.237 -1.332 1.856", "O -0.785 -1.882 -0.664", "O -0.838 0.721 0.367", "Ge -0.571 2.047 -0.790", "O 1.070 2.585 -0.345", "O -1.786 3.323 -0.676", "O -0.693 1.502 -2.464", "O 2.749 -0.655 1.177", "O 0.015 -1.856 3.273", "O 2.832 0.601 -1.070", "O -3.154 0.406 -3.041", "O 1.314 -2.725 0.988", "O 0.842 -0.660 -2.610", "O 0.930 0.628 2.505", "H -3.333 -0.160 -1.468", "H -1.440 -1.565 2.402", "H -1.264 -2.665 -0.985", "H 1.284 3.464 -0.701", "H -1.839 3.721 0.209", "H -0.102 0.700 -2.614", "H 1.093 1.479 2.941", "H 0.861 -2.631 1.858", "H 2.845 -0.188 0.274", "H -0.029 -2.137 4.200", "H 0.395 -0.949 3.269", "H 2.315 1.417 -0.862", "H 3.696 0.895 -1.398", "H -2.296 0.880 -2.932", "H -3.801 1.095 -3.258", "H 0.611 -2.502 0.335", "H 2.208 -1.539 1.036", "H 0.335 -1.176 -1.947", "H 1.628 -0.327 -2.125", "H 0.258 0.792 1.802", "H 2.129 -0.073 1.734"], "saddle 1": ["O -1.564 -1.801 2.337", "Ge -0.493 -1.562 0.917", "O -1.463 -1.506 -0.568", "O 0.640 -2.896 0.817", "O 0.369 -0.058 1.267", "Ge 0.016 1.674 1.151", "O -1.229 1.856 2.469", "O -0.930 2.141 -0.281", "O 1.241 2.761 1.827", "O 2.280 -2.419 -1.279", "O 0.265 1.347 -2.606", "O 1.956 1.642 -0.503", "O 0.188 -1.328 -2.790", "O 3.696 -0.467 0.003", "O -3.190 0.604 -0.281", "O -3.185 0.279 2.276", "H -1.981 -2.679 2.361", "H 3.739 -0.671 0.952", "H 1.258 -2.798 0.041", "H -2.439 0.984 2.443", "H -0.515 1.896 -1.149", "H 1.967 2.842 1.183", "H -2.487 1.296 -0.369", "H 2.889 -1.752 -0.879", "H 2.844 -3.137 -1.607", "H 0.239 0.364 -2.772", "H 0.210 1.786 -3.467", "H -3.354 0.372 1.274", "H 2.556 0.878 -0.351", "H 1.563 1.521 -1.396", "H 1.001 -1.696 -2.377", "H 4.613 -0.288 -0.259", "H -0.487 -1.442 -2.084", "H -3.937 0.873 -0.838", "H -2.153 -0.796 -0.548", "H -2.701 -0.599 2.386", "H -1.422 2.779 2.700"], "intermediate 1": ["O -1.517 -1.852 2.321", "Ge -0.450 -1.598 0.917", "O -1.388 -1.491 -0.597", "O 0.632 -2.981 0.783", "O 0.477 -0.143 1.237", "Ge 0.358 1.617 0.990", "O -1.082 1.707 2.518", "O -0.993 2.292 0.005", "O 1.364 2.645 2.051", "O 2.231 -2.424 -1.375", "O 0.721 1.054 -2.836", "O 1.629 1.635 -0.371", "O 0.219 -1.415 -2.627", "O 3.545 -0.290 -0.505", "O -3.046 0.590 -0.507", "O -3.269 0.328 2.221", "H -1.922 -2.736 2.330", "H 2.855 0.415 -0.399", "H 1.254 -2.882 0.018", "H -0.739 1.360 3.359", "H -0.655 2.532 -0.874", "H 0.890 2.967 2.834", "H -2.368 1.303 -0.395", "H 2.792 -1.655 -1.058", "H 2.827 -3.052 -1.811", "H 0.440 -0.406 -2.759", "H 1.421 1.252 -3.476", "H -3.422 0.387 1.251", "H 2.075 2.495 -0.422", "H 1.087 1.304 -1.943", "H 1.050 -1.847 -2.217", "H 3.907 -0.427 0.384", "H -0.481 -1.451 -1.888", "H -3.605 0.845 -1.256", "H -2.048 -0.738 -0.609", "H -2.835 -0.544 2.341", "H -1.956 1.205 2.367"], "saddle 2": ["O -0.935 2.255 -0.034", "Ge 0.068 1.562 -1.324", "O -0.527 2.091 -2.885", "O 1.776 1.994 -1.240", "O -0.059 -0.243 -1.183", "Ge 0.987 -1.528 -0.243", "O 0.924 -2.749 -1.534", "O -0.222 -1.554 1.079", "O 2.387 -0.403 -0.103", "O -0.403 0.982 2.237", "O -3.455 1.251 -0.528", "O 2.152 -2.885 0.752", "O -2.357 -0.937 -1.477", "O 2.751 -1.995 3.103", "O 2.363 0.665 2.484", "O -3.212 2.222 -3.102", "H -0.712 1.837 0.855", "H 2.628 -1.018 3.016", "H 2.264 1.236 -0.842", "H 0.424 -2.417 -2.297", "H -0.006 -2.201 1.769", "H 3.237 -0.871 -0.076", "H -0.470 0.067 1.883", "H 0.555 1.059 2.442", "H -2.575 -0.985 -2.423", "H -4.114 1.288 0.182", "H -2.638 1.695 -0.193", "H -1.521 2.156 -2.949", "H 1.798 -3.790 0.790", "H -1.200 -0.617 -1.355", "H -2.887 -0.168 -1.097", "H 2.384 -2.598 1.706", "H 2.127 -2.275 3.791", "H 2.453 0.456 1.527", "H 3.042 1.330 2.677", "H -3.495 1.955 -2.198", "H -3.530 3.132 -3.210"], "intermediate 2": ["O -0.385 2.695 -0.206", "Ge 0.393 1.773 -1.490", "O -0.181 2.364 -3.042", "O 2.156 1.842 -1.502", "O -0.056 0.017 -1.316", "Ge 0.665 -1.422 -0.206", "O 0.235 -2.687 -1.373", "O 2.257 -0.579 -0.202", "O -0.471 -1.147 1.135", "O -0.098 1.354 2.120", "O -3.141 -1.280 0.345", "O 1.577 -2.909 0.829", "O -2.356 -0.403 -2.074", "O 2.404 -2.010 3.106", "O 2.503 0.636 2.307", "O -2.930 2.147 -2.964", "H -0.289 2.257 0.682", "H 2.472 -1.037 2.956", "H 2.491 1.021 -1.075", "H -0.223 -2.328 -2.151", "H 3.001 -1.198 -0.123", "H -0.412 -0.222 1.493", "H -0.534 1.639 2.937", "H 0.861 1.237 2.334", "H -2.707 0.477 -2.349", "H -3.648 -0.675 0.907", "H -2.220 -1.248 0.697", "H -1.170 2.369 -3.080", "H 1.043 -3.713 0.940", "H -1.078 -0.176 -1.665", "H -2.811 -0.662 -1.228", "H 1.879 -2.608 1.759", "H 1.748 -2.116 3.814", "H 2.549 0.369 1.362", "H 3.260 1.222 2.461", "H -3.354 2.766 -2.348", "H -3.429 2.233 -3.793"], "saddle 3": ["O 1.736 2.268 -1.773", "Ge -0.007 2.016 -1.698", "O -0.881 2.879 -0.448", "O -0.773 2.559 -3.202", "O -0.247 0.226 -1.489", "Ge 0.748 -1.161 -0.401", "O 0.666 -2.298 -1.769", "O 2.089 0.044 -0.267", "O -0.616 -1.041 0.746", "O -0.750 1.504 1.830", "O -3.424 1.673 -3.353", "O 1.787 -2.407 0.623", "O -2.650 -0.470 -1.906", "O 2.015 -1.651 2.910", "O 1.982 0.982 2.368", "O -0.561 -2.302 3.256", "H 2.152 1.535 -1.259", "H 2.058 -0.655 2.831", "H -0.263 2.323 -3.995", "H 0.213 -1.906 -2.533", "H 2.947 -0.404 -0.180", "H -0.523 -1.601 1.549", "H -0.819 0.597 1.450", "H 0.174 1.525 2.158", "H -3.152 -0.490 -1.076", "H -2.522 2.060 -3.412", "H -3.680 1.480 -4.268", "H -0.822 2.408 0.437", "H 1.440 -3.314 0.609", "H -1.236 -0.064 -1.637", "H -3.037 0.275 -2.439", "H 1.947 -2.056 1.782", "H 1.103 -1.855 3.250", "H 2.116 0.843 1.403", "H 2.691 1.577 2.656", "H -0.742 -3.249 3.371", "H -1.158 -1.850 3.873"], "intermediate 3": ["O -1.451 2.397 -0.404", "Ge 0.244 1.999 -0.591", "O 0.538 2.457 -2.285", "O 1.348 2.800 0.526", "O 0.550 0.229 -0.364", "Ge 2.375 -0.751 0.202", "O 3.013 -0.278 -1.398", "O 3.902 -1.510 0.836", "O 1.272 -2.188 0.256", "O -2.390 1.148 1.766", "O -1.183 0.796 -3.788", "O 2.242 0.436 1.561", "O -0.132 0.132 3.013", "O -0.726 -2.048 1.890", "O -2.700 -1.242 0.415", "O -1.192 -1.055 -1.836", "H -1.839 2.010 0.428", "H -1.544 -1.812 1.333", "H 1.813 2.103 1.049", "H 2.316 0.041 -1.993", "H 4.349 -2.044 0.162", "H 1.790 -2.988 0.447", "H -2.673 0.304 1.343", "H -3.164 1.492 2.237", "H -0.857 0.679 2.633", "H -0.583 1.453 -3.372", "H -2.016 1.271 -3.932", "H 1.472 2.382 -2.541", "H 3.031 0.389 2.127", "H -0.074 -0.341 -0.919", "H 0.688 0.369 2.521", "H 0.042 -2.161 1.231", "H -0.485 -1.177 2.422", "H -3.498 -1.786 0.324", "H -2.291 -1.179 -0.486", "H -0.909 -1.903 -2.211", "H -1.279 -0.423 -2.601"], "saddle 4": ["O -1.440 2.934 -1.300", "Ge 0.198 2.286 -1.315", "O 0.835 2.482 -2.961", "O 1.240 3.052 -0.104", "O 0.285 0.540 -0.955", "Ge 2.105 -0.723 0.058", "O 3.416 -1.692 0.837", "O 2.809 -0.451 -1.549", "O 0.748 -1.877 0.207", "O -2.549 2.074 0.997", "O 2.043 -4.108 1.060", "O 1.970 0.705 1.145", "O -0.469 1.016 2.494", "O -1.241 -1.258 1.724", "O -3.119 -0.488 0.112", "O -1.686 -0.838 -2.183", "H -1.901 2.712 -0.447", "H -2.025 -1.036 1.115", "H 1.650 2.342 0.443", "H 4.303 -1.456 0.521", "H 2.191 0.025 -2.127", "H 1.098 -2.771 0.474", "H -2.911 1.202 0.714", "H -3.282 2.551 1.414", "H -1.115 1.564 1.989", "H 2.817 -3.506 1.049", "H 2.230 -4.773 0.379", "H 0.721 3.382 -3.310", "H 2.687 0.690 1.803", "H -0.395 -0.004 -1.433", "H 0.381 1.055 2.001", "H -0.472 -1.542 1.117", "H -0.934 -0.338 2.121", "H -3.983 -0.928 0.119", "H -2.731 -0.634 -0.787", "H -1.492 -1.762 -2.409", "H -1.983 -0.427 -3.012"], "the products' complex": ["O -3.703 -0.642 -3.193", "Ge -2.821 -0.311 -1.688", "O -3.859 0.685 -0.661", "O -2.494 -1.940 -1.095", "O -1.332 0.632 -1.953", "Ge -0.767 1.704 1.616", "O -0.099 2.901 2.734", "O -0.197 2.052 -0.021", "O -0.193 0.191 2.323", "O -0.656 -2.025 0.905", "O 2.254 1.383 -0.940", "O -2.551 1.750 1.505", "O 3.195 -0.516 0.519", "O 2.440 -0.016 2.885", "O 1.033 -0.546 -2.517", "O 1.630 -2.293 -0.545", "H -4.031 0.166 -3.621", "H 1.456 0.061 2.776", "H -1.846 -1.958 -0.344", "H -0.342 3.812 2.499", "H -0.692 1.541 -0.726", "H -0.407 -0.625 1.787", "H 0.186 -2.219 0.421", "H -0.807 -2.785 1.488", "H 2.645 -1.292 0.160", "H 1.413 1.730 -0.541", "H 2.795 2.153 -1.173", "H -3.375 1.063 0.115", "H -2.990 1.464 2.324", "H -0.545 0.103 -2.251", "H 2.892 0.294 -0.027", "H 2.913 -0.347 1.505", "H 2.582 -0.741 3.513", "H 1.309 -0.657 -3.440", "H 1.579 0.189 -2.152", "H 1.975 -3.160 -0.811", "H 1.411 -1.802 -1.380"], "saddle 5": ["O -1.900 2.074 1.754", "Ge -0.883 2.262 0.318", "O -1.664 3.438 -0.759", "O 0.707 2.951 0.670", "O -0.576 0.714 -0.497", "Ge -1.791 -0.542 -0.961", "O -3.029 0.757 -1.397", "O -1.708 -1.249 -2.607", "O -2.784 -1.376 0.312", "O 1.861 -1.406 -1.767", "O 2.217 0.799 1.546", "O -0.293 -1.812 -0.376", "O 3.793 -0.766 -0.118", "O -1.838 -0.494 2.705", "O 1.158 0.876 -2.619", "O 0.533 -1.269 1.836", "H -1.852 1.171 2.157", "H -2.301 -0.915 1.936", "H 1.319 2.240 0.982", "H -3.868 0.389 -1.713", "H -1.068 -1.976 -2.659", "H -3.695 -1.040 0.278", "H 2.618 -1.235 -1.119", "H 1.029 -1.638 -1.220", "H 4.542 -0.371 -0.595", "H 2.865 0.363 0.945", "H 2.710 0.997 2.358", "H -2.410 2.997 -1.206", "H -0.573 -2.742 -0.371", "H 0.524 0.999 -1.871", "H 4.176 -1.494 0.400", "H -2.296 -0.785 3.508", "H -0.285 -0.970 2.326", "H 1.839 1.557 -2.501", "H 1.648 -0.483 -2.193", "H 1.139 -0.477 1.768", "H 0.138 -1.544 0.750"], "intermediate 4": ["O -1.698 2.679 -0.205", "Ge -0.857 1.367 -1.047", "O -1.965 0.033 -1.466", "O -0.455 1.965 -2.694", "O 0.518 0.889 -0.105", "Ge 2.027 -0.191 -0.015", "O 2.637 0.495 -1.611", "O 3.576 -1.214 0.232", "O 0.954 -1.702 -0.108", "O -2.182 1.624 2.283", "O 1.106 0.038 -3.596", "O 2.336 0.590 1.604", "O 0.121 0.308 3.108", "O -0.796 -1.701 1.780", "O -3.000 -0.624 1.000", "O -0.275 -1.824 -2.587", "H -1.883 2.417 0.732", "H -1.703 -1.371 1.446", "H 0.037 2.803 -2.681", "H 3.556 0.221 -1.766", "H 3.753 -1.797 -0.522", "H 1.499 -2.496 0.025", "H -2.913 0.220 1.513", "H -2.633 2.104 2.993", "H -1.346 1.272 2.671", "H 0.488 0.821 -3.465", "H 1.804 0.193 -2.850", "H -1.047 -1.281 -2.298", "H 3.134 0.209 2.004", "H 0.981 0.484 2.632", "H 0.341 0.189 4.044", "H -0.149 -1.739 0.986", "H -0.437 -0.954 2.384", "H -3.859 -1.013 1.229", "H -2.432 -0.290 -0.658", "H 0.213 -1.939 -1.736", "H 0.548 -0.785 -3.257"], "saddle 6": ["O -0.764 1.665 2.667", "Ge -0.725 0.140 1.787", "O 0.627 -0.861 2.432", "O -2.262 -0.716 1.913", "O -0.244 0.344 0.087", "Ge -1.366 0.417 -1.546", "O 0.187 0.023 -2.388", "O -2.413 0.563 -3.061", "O -2.294 -0.975 -0.810", "O -1.748 2.115 -1.050", "O 1.325 -2.618 0.574", "O 2.316 -1.210 -1.282", "O 2.997 0.656 2.002", "O -0.967 -3.301 -0.283", "O -0.238 3.514 0.729", "O 1.698 1.779 -0.017", "H -0.588 2.428 2.055", "H 0.488 -1.199 3.333", "H -2.525 -0.965 0.995", "H 0.073 0.034 -3.351", "H 1.274 2.616 0.292", "H 3.733 0.092 1.717", "H -2.323 2.541 -1.705", "H -2.407 -0.250 -3.588", "H 1.757 -2.048 -0.183", "H -1.454 -2.472 -0.523", "H 1.130 -1.998 1.338", "H 1.553 -0.757 -1.732", "H 2.737 -1.758 -1.962", "H -3.100 -1.150 -1.324", "H 2.279 0.037 2.253", "H 0.400 -2.925 0.215", "H -0.918 -3.823 -1.099", "H -0.835 3.130 0.037", "H -0.423 4.464 0.763", "H 0.740 1.023 -0.014", "H 2.278 1.443 0.731"]}, "run_times": ["search by a learned potential (OrbMol-v2) plus a model of solvation (37 atoms): 962 s on 32 vCPUs (AMD EPYC).", "convergence of saddles, with the descents to their ends, by B3LYP-D4 in C-PCM water, in PySCF, 8 runs (37 atoms): 600 to 1,693 s each on 16 vCPUs (AMD EPYC, Intel Xeon).", "relaxation of the lowest candidates by B3LYP-D4 in C-PCM water, in PySCF, 7 runs (37 atoms): 84 to 1,351 s each on 16 vCPUs (AMD EPYC, Intel Xeon).", "vibrations by B3LYP-D4 in C-PCM water, in PySCF, 24 runs (37 atoms): 892 to 2,200 s each on 32 vCPUs (AMD EPYC, Intel Xeon).", "def2-TZVPD single points in PySCF, in four functionals in SMD water, and in ωB97M-V also in C-PCM and a vacuum, 14 runs (37 atoms): 562 to 1,130 s each on 16 vCPUs (AMD EPYC, Intel Xeon).", "search by a learned potential (OrbMol-v2) plus a model of solvation, 2 runs (15 to 22 atoms): 130 to 898 s each on 16 vCPUs (AMD EPYC).", "relaxation of the lowest candidates by B3LYP-D4 in C-PCM water, in PySCF (15 atoms): 366 s on 8 vCPUs (Intel Xeon).", "vibrations by B3LYP-D4 in C-PCM water, in PySCF, 2 runs (15 to 22 atoms): 256 to 265 s each on 16 vCPUs (AMD EPYC).", "relaxation of the lowest candidates by B3LYP-D4 in C-PCM water, in PySCF, 3 runs (3 to 22 atoms): 17 to 239 s each on 4 vCPUs (AMD EPYC, Intel Xeon).", "search by a learned potential (OrbMol-v2) plus a model of solvation, 2 runs (3 to 9 atoms): 10 to 198 s each on 4 vCPUs (AMD EPYC, Intel Xeon).", "vibrations by B3LYP-D4 in C-PCM water, in PySCF, 2 runs (3 to 9 atoms): 7 to 126 s each on 4 vCPUs (AMD EPYC).", "def2-TZVPD single points in PySCF, in four functionals in SMD water, and in ωB97M-V also in C-PCM and a vacuum, 4 runs (3 to 22 atoms): 18 to 389 s each on 4 vCPUs (AMD EPYC, Intel Xeon)."]}